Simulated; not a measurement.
{"formula": "MgZn2WO6", "space_group": "R3", "property": "Raman spectrum", "method": {"name": "harmonic modes at Γ, from force constants, Born charges and Raman tensors by perturbation theory in r²SCAN, with Placzek's formula for a powder's areas at 532 nm and 300 K, off resonance", "program": "The DFT code, with our own scripts for the modes, their symmetries and their areas", "known_error": "In our tests on 40 insulators, half of 110 measured Raman lines were met within 1.4%, and nine in ten within 7%; the line of largest area was the one that is measured strongest in 8 of 10 crystals (whose spectra we took from memory), and no efficiency was set against a measured one."}, "notes": ["Strongest means of largest area. Widths aren't calculated, and a narrow line may stand taller.", "Only a few kinds of bond are examined in naming a mode's motion, so it may also stretch others.", "Stability away from Γ wasn't calculated.", "The values leave out spin–orbit coupling.", "The remaining notes are on the crystal's structure and ground state.", "In a wide-gap oxide of Ti, V, Nb, Ta, Mo or W, the gap in r²SCAN is typically 0 to 15% below the measured edge of absorption, by our tests."], "values": {"lines_allowed_by_symmetry": 18, "strongest_line_cm-1": 828, "strongest_line_percent_of_area": 30, "strongest_line_efficiency_1e-9_per_cm_per_sr": 470, "total_efficiency_1e-9_per_cm_per_sr": 1600, "lines": [{"frequency_cm-1": 66, "symmetry": "A", "area_percent_of_strongest": 36, "kinetic_energy_and_motion": "Zn 85%"}, {"frequency_cm-1": 144, "symmetry": "E", "area_percent_of_strongest": 45, "kinetic_energy_and_motion": "Zn 56%, O 32%"}, {"frequency_cm-1": 161, "symmetry": "A", "area_percent_of_strongest": 12, "kinetic_energy_and_motion": "Zn 73%, O 23%; stretches Zn–O"}, {"frequency_cm-1": 179, "symmetry": "E", "area_percent_of_strongest": 8, "kinetic_energy_and_motion": "Zn 56%, O 23%, W 20%"}, {"frequency_cm-1": 246, "symmetry": "E", "area_percent_of_strongest": 25, "kinetic_energy_and_motion": "O 74%, Zn 19%"}, {"frequency_cm-1": 247, "symmetry": "A", "area_percent_of_strongest": 20, "kinetic_energy_and_motion": "O 51%, Mg 23%, W 20%"}, {"frequency_cm-1": 256, "symmetry": "E", "area_percent_of_strongest": 11, "kinetic_energy_and_motion": "O 74%"}, {"frequency_cm-1": 311, "symmetry": "A", "area_percent_of_strongest": 7, "kinetic_energy_and_motion": "Mg 65%, W 23%"}, {"frequency_cm-1": 334, "symmetry": "E", "area_percent_of_strongest": 4, "kinetic_energy_and_motion": "Mg 76%"}, {"frequency_cm-1": 376, "symmetry": "A", "area_percent_of_strongest": 4, "kinetic_energy_and_motion": "O 98%; stretches Zn–O"}, {"frequency_cm-1": 381, "symmetry": "E", "area_percent_of_strongest": 28, "kinetic_energy_and_motion": "O 82%; stretches Zn–O"}, {"frequency_cm-1": 426, "symmetry": "A", "area_percent_of_strongest": 7, "kinetic_energy_and_motion": "O 98%"}, {"frequency_cm-1": 497, "symmetry": "E", "area_percent_of_strongest": 6, "kinetic_energy_and_motion": "O 95%"}, {"frequency_cm-1": 505, "symmetry": "A", "area_percent_of_strongest": 1, "kinetic_energy_and_motion": "O 97%"}, {"frequency_cm-1": 585, "symmetry": "E", "area_percent_of_strongest": 5, "kinetic_energy_and_motion": "O 95%; stretches Zn–O and W–O"}, {"frequency_cm-1": 616, "symmetry": "A", "area_percent_of_strongest": 5, "kinetic_energy_and_motion": "O 97%; stretches Zn–O and W–O"}, {"frequency_cm-1": 663, "symmetry": "E", "area_percent_of_strongest": 7, "kinetic_energy_and_motion": "O 95%; stretches W–O"}, {"frequency_cm-1": 828, "symmetry": "A", "area_percent_of_strongest": 100, "kinetic_energy_and_motion": "O 100%; stretches W–O"}], "optical_modes_by_where_symmetry_allows_them": {"Raman and infrared": "9A + 9E"}, "mean_electronic_permittivity": 4.63}, "structure": {"cell": {"a": 5.166, "c": 13.817}, "sites": [["Mg", "3a", 0, 0, 0], ["Zn", "3a", 0, 0, 0.2451], ["Zn", "3a", 0, 0, 0.709], ["W", "3a", 0, 0, 0.4974], ["O", "9b", 0.0178, 0.7167, 0.5931], ["O", "9b", 0.0376, 0.3449, 0.0958]], "relaxed_in": "r²SCAN", "starting_structure": "a calculated one from the Alexandria database"}, "ground_state": {"method": "r²SCAN", "program": "dft", "energy_above_hull_meV_per_atom": 65, "magnetic_order": "none"}, "notes_on_the_results": {"notes": ["In the vibration at 828 cm⁻¹, with the largest move of an atom taken as 0.1 Å, the first-order changes of length include +0.05 to +0.10 Å for W–O (1.86 to 2.01 Å long, and changing most at 1.86), −0.06 to 0.00 Å for Zn–O (1.91 to 2.20 Å long, and changing most at 2.03) and −0.07 to −0.05 Å for Mg–O (2.04 to 2.15 Å long, and changing most at 2.15).", "For the three strongest lines, the sites with at least 15% of the kinetic energy are: O2 (75%) and O1 (25%) in the A line at 828 cm⁻¹; Zn2 (43%) and O2 (22%) in the E line at 144 cm⁻¹; Zn1 (83%) in the A line at 66 cm⁻¹. An element's sites are numbered in the structure's order.", "Polar modes are given at their transverse frequencies, with only the Raman area that is scattered within about 15 cm⁻¹ of those. Their longitudinal and oblique waves scatter at other frequencies, up to 847 cm⁻¹, and are left out of the lines, the total and the shares."]}, "run_times": {"this_property": ["r²SCAN DFPT Γ-point phonons, permittivity and Born charges with their ground state (10 atoms, 98 k-points, further k-points of its own for the field's response): 35 s on 16 vCPUs (Intel Xeon).", "r²SCAN DFPT Raman tensors and χ⁽²⁾ with their ground state (10 atoms, 3×3×3 k-mesh, 4×4×4 k-mesh for the density and further k-points of its own for the field's response): 44 s on 16 vCPUs (Intel Xeon).", "Together these used 21 vCPU-minutes."]}}